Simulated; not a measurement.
{"property": "core-level binding energies and their shifts (XPS)", "surface": "Si₀.₅Ge₀.₅(100)-(2×1), with one Cl on each dimer atom", "species": "O3 (ozone), after a reaction on the surface. It is split into 2 × O (bonded to the surface's Si) and O (bonded to the surface's Ge and Si). Within the adsorbate 2 O–O bonds opened. Within the slab 1 Si–Si and 1 Ge–Si bonds opened.", "structure_from": "r²SCAN+rVV10 in our DFT code relaxed it, after a search with a learned potential. That search was for the whole adsorbate and met this product on the way, so other products may lie lower, and the barrier to it wasn't calculated. In that functional it lies at -12.45 eV from the clean slab and the free adsorbate.", "series": ["Core levels of the products of the adsorption of oxidants on Si₀.₅Ge₀.₅(100)-(2×1), with one Cl on each dimer atom, changing the oxidant", "Core levels of the products of the adsorption of O3 on Si₀.₅Ge₀.₅(100), changing how the surface is ended"], "slab": "The slab was cut from the bulk crystal, with 7 atomic layers and an H-capped back. The lowest 2 layers and their H are held. Here its cell has 28 Si, 28 Ge, 16 H, 8 Cl and 3 O in all, on 1.22 nm², which makes 0.82 of the added species per nm². The alloy is one random arrangement, with each layer half Ge and every dimer Si–Ge, whereas Ge gathers at a real face.", "definition": "A binding energy is the energy that takes one electron out of that atom's core shell, with the other electrons relaxed and the nuclei held, as in the main line of an X-ray photoelectron spectrum (XPS). It counts from the clean face's vacuum level, with the substrate's own lines held where they are on the clean face, as spectra are aligned in practice. A measured spectrum counts from the sample's Fermi level, and so lies several eV lower, so it's the distances between the lines here, the substrate's included, that compare with one. A shift is this line less the other, so that a positive one is a higher binding energy. Its initial-state part is the change in the depth of the shell's Kohn–Sham level without a hole, and its final-state part is the rest, which is negative where the hole is better screened. Satellites, multiplets and vibrations are left out.", "method": "Plane-wave PAW DFT in VASP 6.6.1, in r²SCAN, HSE06 and PBEsol, all on that one structure, with a cutoff of 450 eV, real-space projectors, Gaussian smearing of 0.05 eV, a shifted 2×2 mesh, and the Coulomb kernel cut off across the vacuum. The PAW files are Si_GW, Ge_d, H, Cl_GW and O. Each energy is the difference of two self-consistent total energies, with and without the hole (ΔSCF). The hole is spherical and has no spin, and the rest of the core is frozen. The runs have no spin. The electron leaves the slab. Our own classical correction turns the thin slab, with a hole in every cell, into a thick solid with one hole. It treats the hole as a charge in a layered dielectric (after Komsa and Pasquarello, Phys. Rev. Lett. 110, 095505, 2013), whose permittivity is the slab's own answer to a field in r²SCAN. With a hole the bands' fillings are held, with few or no empty bands, so VASP's warnings of too few bands and of their order are expected. The energy is minimised until a step gains under 3 meV, or for at most 16 steps (twice, if those still gain over 30), in PBEsol from the ground state's orbitals, and then in each other functional from the last one's. That aims at the state which grows out of the ground state, though where the hole pulls an empty level down, electrons can drift into it. Ge's 3d shell is in the valence, so a hole in its 3p shell stands in for one in 3d. HSE06 took one point of that mesh, plus r²SCAN's change from there to the whole mesh. Charges are Bader's, from critic2, and count the hole's own. They're only a rough guide to a shift, since a hole makes its atom's basin swell, and the border between two atoms of one element moves easily. So a species' gain of Bader electrons overstates what the hole draws from the slab, most of all where its atom is bonded to the surface. A bond here is a distance within about 0.4 Å of the sum of two covalent radii.", "scale": "The calculation gives only differences, so each functional is made to match one measured line of each element, which no shift depends on: O 1s at 539.9 eV in H2O gas (as given by Ozaki et al., 2016); Si 2p3/2 at 107.1 eV in SiH4 gas (our estimate from the 107.3 eV that Ozaki et al., 2016 give for Si 2p, which we take for the doublet's centre); Ge 3d5/2 at 36.85 eV in GeH4 gas (our estimate from the unresolved doublet's 36.9 eV in Perry and Jolly, 1973, on a later calibration).", "known_errors": "Our lab check was on bare and ended faces of Si, Ge, diamond and SiC, small organic molecules on Si and Ge, and bare III–V faces. r²SCAN missed 31 measured shifts between two lines of one element in one sample by 0.12 eV on average, or 25% of their mean size (HSE06 by 0.12 eV and PBEsol by 0.14 eV), and by 0.6 at most, and had the right sign in 24 of the 25 of 0.2 eV or more. It missed 6 distances between lines of unlike elements by 0.17 eV on average, or 0.06% (HSE06 by 0.16 eV and PBEsol by 0.24 eV), and by 0.3 at most. In a change of those from one species or surface to another it missed by 0.23 eV, or 25% of the changes' mean size. That met our own marks. On the molecules by which we chose the PAW files, r²SCAN's shifts differed on average from those of all-electron PySCF, whose whole core relaxes, by 0.03 eV for O (2%; 8 molecules; 0.05 eV in the final-state part alone), 0.18 eV for Si (7%; 6 molecules; 0.11 eV in the final-state part alone) and 0.04 eV for Ge (1%; 5 molecules; 0.10 eV in the final-state part alone). In tests on a few insulators and semiconductors, a line moved by 0.03 eV on average and 0.16 at most with the holes twice as far apart, at the same coverage (21 holes, in PBEsol); by 0.03 eV on average and 0.10 at most with a thicker slab (9 holes, in PBEsol); by 0.01 eV on average and 0.08 at most with a finer k-mesh (15 holes, in PBEsol); by 0.03 eV on average and 0.13 at most with a cutoff of 600 eV and exact projectors (9 holes, in r²SCAN). Between our thin slabs of one compound, the distance of the substrate's own lines from each other varies by up to about 0.4 eV (0.7 in SrTiO₃). No shift of a surface species from a free molecule was checked against measurements, and such a one also has the error of the face's vacuum level. The lines are for this coverage, and include the field of the species in the other cells. In three PBEsol tests outside metals, a quarter of the coverage moved a line by 0.14 to 0.37 eV, or 14 to 27% of the species' change to the vacuum level. A line also depends on its structure: bonds 0.02 Å shorter moved one molecule's Hf 4f by 0.22 eV.", "substrate": {"about": "Its own lines are of a hole on one atom near the clean slab's middle, which is only 6 Å under its outermost atoms, moved by their initial-state shifts to the mean of that element's atoms there.", "binding_energy_eV": {"Si 2p3/2": {"r²SCAN": 105.31, "HSE06": 105.43, "PBEsol": 105.36}, "Ge 3d5/2": {"r²SCAN": 34.98, "HSE06": 35.11, "PBEsol": 34.96}}, "standard_deviation_of_those_atoms'_levels_in_r²SCAN_eV": {"Si": 0.14, "Ge": 0.1}, "electronic_permittivity_in_the_slab's_middle_in_r²SCAN": 12.3, "change_of_the_vacuum_level_from_the_clean_face's_in_r²SCAN_eV": 0.04}, "lines": [{"line": "O 1s", "atom": "O1", "which_is": "O, bonded to 2 Si of the surface", "atoms_like_it_with_itself": 1, "bond_lengths_ang": {"surface Si": [1.62, 1.63]}, "height_over_the_clean_face's_outermost_heavy_atom_ang": -1.5, "binding_energy_eV": {"r²SCAN": 537.13, "HSE06": 537.07, "PBEsol": 537.11}, "shifts": [{"from": "free O3's O bonded to O", "eV": {"r²SCAN": -4.62, "HSE06": -4.68, "PBEsol": -4.67}, "initial-state_part_in_r²SCAN_eV": -1.93, "final-state_part_in_r²SCAN_eV": -2.69}], "in_r²SCAN": {"bader_charge_without_and_with_the_hole_e": [-1.62, -0.94], "species'_gain_of_bader_electrons_with_the_hole": 0.35, "correction_for_the_hole's_images_already_included_eV": 2.47}}, {"line": "O 1s", "atom": "O2", "which_is": "O, bonded to 2 Si of the surface", "atoms_like_it_with_itself": 1, "bond_lengths_ang": {"surface Si": [1.62, 1.64]}, "height_over_the_clean_face's_outermost_heavy_atom_ang": -3.4, "binding_energy_eV": {"r²SCAN": 537.24, "HSE06": 537.19, "PBEsol": 537.18}, "shifts": [{"from": "free O3's O bonded to O", "eV": {"r²SCAN": -4.51, "HSE06": -4.57, "PBEsol": -4.6}, "initial-state_part_in_r²SCAN_eV": -1.53, "final-state_part_in_r²SCAN_eV": -2.98}], "in_r²SCAN": {"bader_charge_without_and_with_the_hole_e": [-1.65, -0.97], "species'_gain_of_bader_electrons_with_the_hole": 0.33, "correction_for_the_hole's_images_already_included_eV": 2.34}}, {"line": "O 1s", "atom": "O3", "which_is": "O, bonded to Si and Ge of the surface", "atoms_like_it_with_itself": 1, "bond_lengths_ang": {"surface Si": [1.61], "surface Ge": [1.79]}, "height_over_the_clean_face's_outermost_heavy_atom_ang": -2.1, "binding_energy_eV": {"r²SCAN": 536.61, "HSE06": 536.57, "PBEsol": 536.59}, "shifts": [{"from": "free O3's O bonded to O", "eV": {"r²SCAN": -5.14, "HSE06": -5.18, "PBEsol": -5.18}, "initial-state_part_in_r²SCAN_eV": -2.04, "final-state_part_in_r²SCAN_eV": -3.1}], "in_r²SCAN": {"bader_charge_without_and_with_the_hole_e": [-1.46, -0.87], "species'_gain_of_bader_electrons_with_the_hole": 0.42, "correction_for_the_hole's_images_already_included_eV": 2.44}}, {"line": "Si 2p3/2", "atom": "Si4", "which_is": "surface Si bonded to Ge and Si, and to 2 O of the species", "atoms_like_it_with_itself": 1, "bond_lengths_ang": {"Ge": [2.33], "Si": [2.38], "species O": [1.62, 1.63]}, "height_over_the_clean_face's_outermost_heavy_atom_ang": -2.9, "binding_energy_eV": {"r²SCAN": 106.6, "HSE06": 106.68, "PBEsol": 106.5}, "shifts": [{"from": "the substrate's own line", "eV": {"r²SCAN": 1.29, "HSE06": 1.25, "PBEsol": 1.13}, "initial-state_part_in_r²SCAN_eV": 0.52, "final-state_part_in_r²SCAN_eV": 0.77}], "in_r²SCAN": {"bader_charge_without_and_with_the_hole_e": [1.84, 1.19], "correction_for_the_hole's_images_already_included_eV": 2.38}}, {"line": "Ge 3d5/2", "atom": "Ge5", "which_is": "surface Ge bonded to 3 Ge, and to O of the species", "atoms_like_it_with_itself": 1, "bond_lengths_ang": {"Ge": [2.4, 2.42, 2.43], "species O": [1.79]}, "height_over_the_clean_face's_outermost_heavy_atom_ang": -3.3, "binding_energy_eV": {"r²SCAN": 35.5, "HSE06": 35.63, "PBEsol": 35.44}, "shifts": [{"from": "the substrate's own line", "eV": {"r²SCAN": 0.52, "HSE06": 0.52, "PBEsol": 0.48}, "initial-state_part_in_r²SCAN_eV": 0.3, "final-state_part_in_r²SCAN_eV": 0.22}], "in_r²SCAN": {"bader_charge_without_and_with_the_hole_e": [0.62, 0.41], "correction_for_the_hole's_images_already_included_eV": 2.35}}, {"line": "Si 2p3/2", "atom": "Si6", "which_is": "surface Si bonded to Cl and Ge, and to 2 O of the species", "atoms_like_it_with_itself": 1, "bond_lengths_ang": {"Cl": [2.02], "Ge": [2.41], "species O": [1.61, 1.62]}, "height_over_the_clean_face's_outermost_heavy_atom_ang": -1.2, "binding_energy_eV": {"r²SCAN": 107.29, "HSE06": 107.36, "PBEsol": 107.12}, "shifts": [{"from": "the substrate's own line", "eV": {"r²SCAN": 1.98, "HSE06": 1.92, "PBEsol": 1.75}, "initial-state_part_in_r²SCAN_eV": 0.84, "final-state_part_in_r²SCAN_eV": 1.14}], "in_r²SCAN": {"bader_charge_without_and_with_the_hole_e": [2.53, 2.19], "correction_for_the_hole's_images_already_included_eV": 2.53}}, {"line": "Si 2p3/2", "atom": "Si7", "which_is": "surface Si bonded to Si and 2 Ge, and to O of the species", "atoms_like_it_with_itself": 1, "bond_lengths_ang": {"Si": [2.32], "Ge": [2.39, 2.41], "species O": [1.64]}, "height_over_the_clean_face's_outermost_heavy_atom_ang": -4.6, "binding_energy_eV": {"r²SCAN": 106.19, "HSE06": 106.3, "PBEsol": 106.14}, "shifts": [{"from": "the substrate's own line", "eV": {"r²SCAN": 0.88, "HSE06": 0.87, "PBEsol": 0.78}, "initial-state_part_in_r²SCAN_eV": 0.55, "final-state_part_in_r²SCAN_eV": 0.33}], "in_r²SCAN": {"bader_charge_without_and_with_the_hole_e": [1.06, 0.17], "correction_for_the_hole's_images_already_included_eV": 2.31}}], "agreement_of_the_functionals": {"shifts_whose_sign_they_agree_on": 7, "shifts_whose_sign_they_disagree_on": 0, "their_mean_span": "0.10 eV, or 4% of the shifts' mean size"}, "clean_face's_top_atoms'_binding_energies_in_r²SCAN_eV": ["Si bonded to Cl and 3 Ge, 2.0 Å deep: 106.12", "Ge bonded to Cl, 2 Ge and Si, 2.0 Å deep: 35.53", "Si bonded to Cl, Si and 2 Ge, 2.1 Å deep: 106.08", "Ge bonded to Cl, 2 Si and Ge, 2.1 Å deep: 35.53", "Ge bonded to Cl and 3 Si, 2.1 Å deep: 35.52", "Si bonded to Cl, 2 Si and Ge, 2.1 Å deep: 106.07"], "structure": {"about": "In Å, with z along the outward normal. The atoms with lines are numbered, and the rest of the species and the slab's nearest atoms follow.", "cell_ang": [[11.067, 0.0, 0.0], [0.0, 11.067, 0.0], [0.0, 0.0, 22.0]], "atoms": ["O1 0.00 0.00 0.00", "O2 -1.02 1.59 -1.89", "O3 -2.13 -1.21 -0.60", "Si4 0.30 0.78 -1.41", "Ge5 -3.04 -2.10 -1.86", "Si6 -0.80 -1.38 0.29", "Si7 -1.72 2.39 -3.14", "Cl -1.17 -1.59 2.26", "Si -3.09 3.83 -1.94", "Ge 2.10 1.89 -0.44", "Si 1.19 -0.53 -3.18", "Ge -2.95 0.88 -4.53", "Ge -3.90 -3.95 -0.58", "Ge -0.20 3.61 -4.56", "Ge 0.82 -3.01 -0.44", "Ge -1.53 -3.28 -3.33", "Ge -4.37 -0.56 -3.17", "Cl 1.54 2.43 1.57", "Ge 2.58 -1.85 -1.74", "Si 3.60 -0.03 -0.48"]}, "run_times": ["the ground state of a slab in VASP, in PBEsol and then r²SCAN, with its answer to a field (83 atoms): 1,116 s on 16 vCPUs (AMD EPYC).", "the ground state of a slab in VASP, in PBEsol and then r²SCAN and then HSE06 (83 atoms): 1,469 s on 16 vCPUs (AMD EPYC).", "a core hole of a slab in VASP, in PBEsol and then r²SCAN, 7 runs (83 atoms): 395 to 532 s each on 16 vCPUs (AMD EPYC, Intel Xeon).", "a core hole of a slab in VASP, in PBEsol and then r²SCAN and then HSE06, 7 runs (83 atoms): 853 to 1,356 s each on 16 vCPUs (AMD EPYC, Intel Xeon)."]}